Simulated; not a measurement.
{"formula": "In3GaO6", "space_group": "Cmc2_1", "property": "electronic permittivity and Born charges", "method": {"name": "HSE06 perturbation theory, with the ions held, on the structure from r²SCAN", "program": "dft", "known_error": "In our tests of HSE06 on 19 crystals without moments, the electronic permittivity was typically 2% from the measured one, and at worst 35% too low."}, "notes": ["The indices and the reflectance, at normal incidence, hold well below the gap and above the vibrations, and the polarisability is by Clausius and Mossotti's relation. A single permittivity is a mean over directions, and the single index and the reflectance follow from the mean electronic permittivity. The principal indices are listed lowest first, and the birefringence is their spread.", "Tensors have x along a and y in the plane of a and b, and a Born tensor is that of the atom at its site's listed position, with a row for each direction of the field. An element's sites are numbered in the structure's order.", "The structure's stability wasn't tested in HSE06.", "The remaining notes are on the crystal's structure and ground state.", "The gap of an oxide of Zn, Cd, In or tetravalent Sn in r²SCAN is often half the real one."], "caution": "Some of these results are doubtful; see the notes after them.", "structure": {"cell": {"a": 8.538, "b": 10.866, "c": 5.226}, "sites": [["In", "4a", 0, 0.1008, 0], ["In", "8b", 0.1937, 0.3929, 0.0565], ["Ga", "4a", 0, 0.3061, 0.5945], ["O", "4a", 0, 0.2938, 0.2469], ["O", "4a", 0, 0.4512, 0.7831], ["O", "8b", 0.1588, 0.2278, 0.7785], ["O", "8b", 0.1634, 0.0256, 0.2713]], "relaxed_in": "r²SCAN", "starting_structure": "a calculated one from the Alexandria database"}, "values": {"electronic_permittivity": 4.12, "refractive_index": 2.03, "principal_refractive_indices": [2.009, 2.033, 2.05], "birefringence": 0.041, "reflectance_below_the_gap": 0.116, "electronic_polarisability_Å3_per_formula_unit": 14.8, "electronic_permittivity_tensor": [[4.13, 0, 0], [0, 4.04, 0], [0, 0, 4.2]], "born_charges_e": [{"site": "In1", "mean": 3.43, "tensor": [[3.42, 0, 0], [0, 3.47, -0.1], [0, -0.08, 3.4]]}, {"site": "In2", "mean": 3.46, "tensor": [[3.6, 0.16, 0.23], [0.15, 3.37, 0.11], [0.09, 0.01, 3.41]]}, {"site": "Ga", "mean": 2.73, "tensor": [[2.45, 0, 0], [0, 2.61, -0.19], [0, 0.08, 3.13]]}, {"site": "O1", "mean": -2.18, "tensor": [[-1.95, 0, 0], [0, -1.98, 0.01], [0, 0.03, -2.61]]}, {"site": "O2", "mean": -2.22, "tensor": [[-2.26, 0, 0], [0, -2.28, 0.05], [0, 0.11, -2.13]]}, {"site": "O3", "mean": -2.14, "tensor": [[-2.14, 0.26, 0.06], [0.23, -2.31, -0.13], [0.12, -0.16, -1.98]]}, {"site": "O4", "mean": -2.2, "tensor": [[-2.29, -0.05, -0.2], [-0.03, -1.97, -0.07], [-0.12, -0.07, -2.33]]}]}, "ground_state": {"method": "r²SCAN", "program": "dft", "energy_above_hull_meV_per_atom": 83, "magnetic_order": "none"}, "notes_on_the_results": {"notes": ["Where the gap without exact exchange is narrow or closed, as it is here, HSE06's electronic permittivity can be far off.", "The remaining notes are on the crystal's structure and ground state.", "In a separate calculation of its elastic constants at 0 K, a strain lowered the structure's energy, so it came out mechanically unstable. These values are for it undistorted.", "Another structure of this formula, one from Alexandria in space group R-3, lies 64 meV per atom below the crystal."]}, "run_times": {"this_property": ["HSE06 single point (20 atoms, 48 k-points): 52 s on 16 vCPUs (AMD EPYC).", "HSE06 DFPT permittivity and Born charges with their ground state (20 atoms, 48 k-points, 288-point k-mesh for the field's response in a reduced basis, 12-point k-mesh for the exact exchange in that response): 29 min on 32 vCPUs (AMD EPYC).", "Together these used 16 vCPU-hours."]}}